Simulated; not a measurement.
{"formula": "FrNiI3", "space_group": "P6_3/mmc", "property": "magnetic ordering temperature, exchange couplings and magnons", "method": {"name": "r²SCAN+U+rVV10 (U = 2.4 eV on Ni) fit to collinear orders' energies, with a classical Monte Carlo", "program": "The DFT code and UppASD 6.0.2", "known_error": "On oxides and fluorides with a U it was mostly too low, and came within a quarter of the measured ordering temperature for 7 of 9 in our first test but only 1 of 11 in a second, where it gave 0.1 to 2 times the measured one, and it was far too high for a ferromagnetic iodide."}, "notes": ["These values belong to the calculated collinear order, which may well not be the real one, and another order would have others.", "The couplings are from the energies of collinear orders, with the relaxed crystal held. 10 runs were made, in cells of up to 20 atoms. The k-meshes have 18 to 36 points.", "The Curie–Weiss temperature is much rougher than an ordering temperature, and can have the wrong sign where couplings compete.", "A coupling's neighbours are the number of such pairs that an atom of its first site has, on average.", "With the same couplings, quantum spins S would have mean-field and Curie–Weiss temperatures (S + 1)/S times as large as these classical ones.", "With a U the couplings and magnons may still be too strong. Classical spins order too low, which can hide that in the temperature.", "The values leave out spin–orbit coupling.", "The remaining notes are on the crystal's structure and ground state.", "Nearly all the compounds of Fr from which the hull is built are copies of like elements' compounds, so a missing competing phase is likelier than usual.", "In our tests on five chlorides and bromides, the gap in r²SCAN with a U was up to 1.5 eV too narrow.", "With spin–orbit coupling a gap in r²SCAN+U+rVV10 is usually too narrow, so it needn't be nearer the real one than the gap without.", "r²SCAN+U+rVV10 can choose the wrong magnetic order, or give one to a crystal that really has none."], "caution": "Some of these results are doubtful; see the notes after them.", "values": {"neel_temperature_K": null, "mean_field_temperature_K": null, "curie_weiss_temperature_K": -52, "model_keeps_the_order": null, "magnon_bandwidth_meV": null, "mean_spins_with_what_they_induce_μB": {"Ni": 2.0}, "chief_couplings": [{"pair": "Ni–Ni", "distance_Å": 3.36, "neighbours": 2, "spins": "opposed", "J_meV": -3.62}, {"pair": "Ni–Ni", "distance_Å": 8.06, "neighbours": 6, "spins": "67% opposed", "J_meV": -1.04}]}, "structure": {"cell": {"a": 8.059, "c": 6.717}, "sites": [["Fr", "2c", "1/3", "2/3", 0.25], ["Ni", "2a", 0, 0, 0], ["I", "6h", 0.8413, 0.6826, 0.25]], "relaxed_in": "r²SCAN+U+rVV10 (U = 2.4 eV on Ni)", "starting_structure": "a guess, made by putting other elements into another crystal's structure, with its cell estimated from like compounds, by learned potentials and a fit to DFT's volumes"}, "ground_state": {"method": "r²SCAN+U+rVV10", "program": "dft", "energy_above_hull_meV_per_atom": 0, "magnetic_order": "antiferromagnetic"}, "notes_on_the_results": {"notes": ["They are fitted to E = −Σ J e·e over pairs of unit vectors, so a positive J favours parallel spins. There are 3 couplings, out to 8.1 Å, which take in those of longer bonds. Of the couplings, 1 is too small to tell from none, and taken as none. The fit misses the energies by 0.56 meV per spin, where those energies span 11 meV per spin. So large a misfit could hide weak couplings that matter, so the results are rough.", "All of one atom's couplings add up to: Ni +9.32 meV. In such a sum each counts as positive where it favours this order. In the model, parallel spins lie 11 meV per spin above this order, with the structure held.", "Cooled in UppASD, the model ends in a spiral or canted state, 0.52 meV per spin below this order. That gain is 10.1% of the cooled state's energy. In that state the Ni–Ni pairs at 8.06 Å that are parallel in this order have a mean cosine of −0.50, and the Ni–Ni pairs at 8.06 Å that are opposed in this order have a mean cosine of −0.50. The gain is under twice what the fit misses its own energies by, so it doesn't show which state is really lower.", "In a classical Monte Carlo (UppASD) the cooled state orders at 20 K, against 40 K in mean field. Since that state isn't the collinear order that was calculated, neither of its temperatures is given as a value.", "The remaining notes are on the crystal's structure and ground state.", "The ground state's band edges weren't searched for again with spin–orbit coupling, so its gap with that may be too wide."]}, "run_times": {"this_property": ["r²SCAN+U+rVV10 single point, 5 runs (20 atoms, spin-polarised): from 76 s (18 k-points) to 1.9 min (3×3×3 k-mesh) on 16 vCPUs (Intel Xeon), summing to 7.6 min.", "r²SCAN+U+rVV10 single point, 5 runs (spin-polarised): from 1.8 min (10 atoms, 36 k-points) to 5.5 min (20 atoms, 18 k-points) on 4 vCPUs (Intel Xeon), summing to 19 min.", "UppASD, classical Heisenberg Monte Carlo temperature scan with the model's ground state (4 spins and 16 couplings per cell, supercells of some thousands of spins): 27 s on 16 vCPUs (AMD EPYC).", "Together these used 3.5 vCPU-hours."]}}